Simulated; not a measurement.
{"formula": "ZnMn3O6", "space_group": "P2_1/c", "property": "orbital make-up of the electronic states", "method": {"name": "r²SCAN+U (U = 1.7 eV on Mn), with Löwdin's projections of the states", "program": "our DFT code", "known_error": "In our tests on eleven compounds of Cr to Ni, VASP's U, which acts on other orbitals than our DFT code's, gave the d states 1 to 9 points more of the valence edge, in one made the lowest empty state another band's, and moved the d states' centre up by up to 0.4 eV and the anion's p down by up to 0.6 in the five where those were compared, while another choice of orbitals often changes a share by 10 to 60% of itself."}, "notes": ["Our DFT code projects the states on free atoms' orbitals, made orthogonal by Löwdin's method, and our own script averages over energy, so counts and shares are approximate.", "A shell's centre is the mean energy of the middle 80% of its filled states, over all its element's atoms, and its marks are the means around their 10% and 90% points. Its count includes its share of the bonds, so a formally empty shell has one too.", "What a shell has below the lowest energy that is counted, as in the 2s bands of N, O and F, is left out, so its count can be short.", "In our tests against measurement (in arXiv:1505.05245 and arXiv:2007.11150), r²SCAN put the d states of Zn and Cd 1.6 to 3.2 eV too high.", "Energies are from the valence-band top, and states are counted down to −12 eV, or −17 for Zn 3d. A shell may have gaps between its marks, so its centre is a mean and needn't be a level. Weight in a distant band can pull a mark far out, and the centre too.", "The U lowers the filled states of the shell that it acts on and raises the empty ones, so these figures depend on its size.", "The shares of the highest filled and the lowest empty state are means over any states that are degenerate with them. Those within 0.3 eV can differ, since a flatter band nearby can outweigh that state.", "The rest of the states lies in shells that aren't named, such as most elements' outer s, or in no orbital, as between the atoms. Most metals' empty p shells aren't projected on, so their neighbours' counts and shares take in part of that weight.", "The remaining notes are on the crystal's structure and ground state.", "In our tests on oxides, the gap in r²SCAN with a U missed measured ones by 0.5 eV on average, and was about as often too wide as too narrow.", "r²SCAN+U can choose the wrong magnetic order, or give one to a crystal that really has none."], "caution": "The crystal's structure or ground state is in some doubt; see the notes after the results.", "values": {"filled_shells": {"Zn 3d": {"electrons_per_atom": 9.9, "centre_eV": -5.42, "lower_mark_eV": -6.5, "upper_mark_eV": -3.4}, "Mn 3d": {"electrons_per_atom": 4.9, "centre_eV": -3.78, "lower_mark_eV": -6.2, "upper_mark_eV": -1.2}, "O 2p": {"electrons_per_atom": 5.1, "centre_eV": -3.44, "lower_mark_eV": -6.2, "upper_mark_eV": -1.0}}, "shares_within_0.3_eV_of_the_valence_band_top_percent": {"O 2p": 60, "Mn 3d": 36, "Zn 3d": 2, "the rest": 3}, "shares_within_0.3_eV_of_the_conduction_band_bottom_percent": {"Mn 3d": 59, "O 2p": 32, "the rest": 9}, "shares_of_the_highest_filled_state_percent": {"O 2p": 64, "Mn 3d": 31, "Zn 3d": 3, "the rest": 2}, "shares_of_the_lowest_empty_state_percent": {"Mn 3d": 59, "O 2p": 32, "the rest": 9}}, "structure": {"cell": {"a": 4.879, "b": 5.068, "c": 9.366, "beta": 119.34}, "sites": [["Zn", "2a", 0, 0, 0], ["Mn", "2d", 0.5, 0, 0.5], ["Mn", "4e", 0.2154, 0.047, 0.7044], ["O", "4e", 0.1429, 0.1399, 0.3023], ["O", "4e", 0.2256, 0.6868, 0.0449], ["O", "4e", 0.4339, 0.2703, 0.6237]], "relaxed_in": "r²SCAN+U (U = 1.7 eV on Mn)", "starting_structure": "a calculated one from the Alexandria database"}, "ground_state": {"method": "r²SCAN+U", "program": "our DFT code", "energy_above_hull_meV_per_atom": 90, "magnetic_order": "antiferromagnetic"}, "notes_on_the_results": {"notes": ["The remaining notes are on the crystal's structure and ground state.", "The crystal's relaxation moved far from the starting structure.", "The electrons with a U may settle in several states, and this is the lowest that a search found in this cell."]}, "run_times": {"this_property": ["Our DFT code, r²SCAN+U single point with density of states (40 atoms, 45 k-points, 539-point k-mesh for the density of states, spin-polarised): 2.4 min on 16 vCPUs (AMD EPYC)."]}}